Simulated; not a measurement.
{"formula": "HfZnPN", "space_group": "R-3m", "property": "band gap", "method": {"name": "HSE06, without phonons or spin–orbit coupling, but for the values that name the coupling", "program": "dft", "known_error": "In our tests on 27 semiconductors to which it gave under 1 eV, HSE06 missed the measured gap by 0.2 eV on average."}, "notes": ["HSE06's band edges were sought on its k-mesh, at points where the ground state's bands lie at or near their edges, and where its own levels pointed to a narrower gap. So a place that symmetry doesn't fix is usually taken from those bands, and is only rough.", "The change that spin–orbit coupling makes to the gap is from HSE06 made self-consistent with it.", "Coordinates of k are in the reciprocal axes of the conventional cell."], "structure": {"cell": {"a": 3.719, "c": 29.768}, "sites": [["Hf", "6c", 0, 0, 0.1245], ["Zn", "6c", 0, 0, 0.3048], ["P", "6c", 0, 0, 0.3911], ["N", "6c", 0, 0, 0.1953]], "relaxed_in": "r²SCAN", "starting_structure": "a calculated one from the Alexandria database"}, "values": {"band_gap_eV": 0.83, "gap_type": "indirect", "valence_top_at": "zone-boundary point k = (0, 0, 1.5)", "conduction_bottom_at": "near k = (0.31, 0.31, 0)", "least_direct_gap_eV": 1.68, "least_direct_gap_at": "Γ", "band_gap_with_spin_orbit_eV": 0.79, "least_direct_gap_with_spin_orbit_eV": 1.63}, "ground_state": {"method": "r²SCAN", "program": "dft", "energy_above_hull_meV_per_atom": 40, "band_gap_eV": 0.4, "band_gap_with_spin_orbit_eV": 0.35, "magnetic_order": "none"}, "run_times": {"this_property": ["HSE06 single point with band energies, 2 runs (8 atoms): 11 s (49 k-points, bands at 2 k-points) and 14 s (128 k-points, bands at 1 k-point) on 16 vCPUs (AMD EPYC).", "HSE06+SOC single point with band energies (8 atoms, 49 k-points, bands at 2 k-points): 52 s on 16 vCPUs (AMD EPYC).", "Together these used 21 vCPU-minutes."]}}